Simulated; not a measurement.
{"formula": "MgRh4Zn5", "space_group": "C2/m", "property": "plasma frequency and Fermi velocity", "method": {"name": "r²SCAN", "program": "The DFT code and BoltzTraP2 26.3.1", "known_error": "In our tests on 28 metals, its plasma frequencies missed the measured ones by 13% in the median and were mostly too high, most of all in the magnets Fe and FeSn, at 1.7 and 2.6 times the measured."}, "notes": ["BoltzTraP2 interpolated the bands from 1152 irreducible k-points. The sums over the Fermi surface are at 300 K, without spin–orbit coupling. The plasma frequency is Drude's, unscreened. All electrons are taken to have one mean free path λ, which isn't calculated. Correlations that make electrons heavier are left out."], "values": {"plasma_frequency_eV": 4.57, "rms_fermi_velocity_1e5_m_per_s": 7.75, "resistivity_times_mean_free_path_1e-16_ohm_m2": 18.8, "lowest_plasma_frequency_eV": 4.04, "highest_plasma_frequency_eV": 5.04, "resistivity_times_mean_free_path_along_best_axis_1e-16_ohm_m2": 16.5, "resistivity_times_mean_free_path_along_worst_axis_1e-16_ohm_m2": 22.2}, "structure": {"cell": {"a": 12.888, "b": 4.236, "c": 5.217, "beta": 106.73}, "sites": [["Mg", "2a", 0, 0, 0], ["Rh", "4i", 0.2024, 0, 0.3061], ["Rh", "4i", 0.4038, 0, 0.1356], ["Zn", "2c", 0, 0, 0.5], ["Zn", "4i", 0.2054, 0, 0.8109], ["Zn", "4i", 0.3953, 0, 0.6255]], "relaxed_in": "r²SCAN", "starting_structure": "a calculated one from the Alexandria database"}, "ground_state": {"method": "r²SCAN", "program": "dft", "energy_above_hull_meV_per_atom": 18, "magnetic_order": "none"}, "notes_on_the_results": {"notes": ["The plasma frequency is 5.04 eV along b, 4.58 normal to the bc plane and 4.04 along c, with a root mean square of 4.57. On their own k-mesh, these sums have 0.18 states per eV and atom at the Fermi level.", "The resistivity times λ is 16.5 × 10⁻¹⁶ Ω m² along b, 18.5 at 8° from the normal to the bc plane and 22.2 at 8° from c, with a harmonic mean of 18.8."]}, "run_times": {"this_property": ["r²SCAN single point with band energies, 5 runs (10 atoms, 360 k-points): from 12 s (bands at 164 k-points) to 23 s (bands at 1,152 k-points) on 16 vCPUs (AMD EPYC), summing to 82 s.", "BoltzTraP2, band interpolation and Boltzmann transport, 3 runs (10 atoms, 5 bands): from 6 s (432 irreducible k-points) to 13 s (1,152 irreducible k-points) on 4 vCPUs (AMD EPYC), summing to 27 s.", "Together these used 24 vCPU-minutes."]}}